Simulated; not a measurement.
{"material": "amorphous Y₉₄Si₆ oxide", "family": "amorphous high-κ oxides", "design": {"base": "Y", "second": "Si", "second_percent": 6, "third": null, "third_percent": 0, "fourth": null, "fourth_percent": 0, "nitrogen": 0}, "nominal_atomic_percent": {"O": 60.47, "Si": 2.37, "Y": 37.15}, "method": "One cell of this glass, which learned potentials quenched from the melt and DFT then relaxed. One cell's values scatter about the glass's. Springs kept the hot anions from pairing. So fast a quench leaves more disorder than a real glass has, and the composition may really crystallise or unmix. VASP then calculated the cells in r²SCAN+rVV10 at one k-point, without spin. A cell counts as relaxed if no force is over 0.15 eV/Å. A learned potential proposes how the ions follow a strain or a field, and directions in which it slides are pinned. That can leave one cell's modulus a fifth too high. The moduli are Voigt's averages, an upper bound. Neighbours are counted within 1.32 times the cation's usual distance to its three nearest anions, and their means are over the cations. The mean bond length averages each kind of bond's median. The formation energy is from the elements' crystals and molecules, whose runs had their own cutoff and k-meshes, with no correction. The electrons' responses are plain r²SCAN's. The spectrum is of independent electrons on a finer mesh, with the empty bands raised by HSE06's shift. Tauc's line is fitted where α is 30,000 to 200,000 per cm, and no gap is given where it ends well below the cells' lowest transitions. The index is at 633 nm, from ε∞ in a finite field, with that spectrum's dispersion.", "check_against_measurements": {"summary": "Against measurements on dense films and bulk glasses of oxides and oxynitrides, this method's mean error, and its root-mean-square error in a change, were: density 1% low and 5% (45 cases); Young's modulus 18% low and 21% (29 cases); index 1% high and 3% (34 cases); dielectric constant κ 3% low and 37% (76 cases); Tauc gap 13% low and 23% (31 cases, and 1 with no value). Over amorphous materials of all sorts, they were 1% high and 2% for 50 bond lengths, and 1% high and 13% for 53 coordination numbers. No formation energy or thermal conductivity was compared.", "properties": {"density": {"bar": "met", "least_change_taken_as_resolved": "12%"}, "Young's modulus": {"bar": "missed, with an error in a change of 21% (23% among films), against a bar of 11% and 64% for predicting no change", "least_change_taken_as_resolved": "26%"}, "refractive index": {"bar": "missed, with an error in a change of 4.1% among films, against a bar of 3.5% and 19% for predicting no change", "least_change_taken_as_resolved": "7%"}, "dielectric constant κ": {"bar": "missed, with an error in a change of 37% (45% among films), against a bar of 15% and 90% for predicting no change", "least_change_taken_as_resolved": "57%"}, "Tauc gap": {"bar": "missed, with an error in a change of 23%, against a bar of 9% and 39% for predicting no change", "least_change_taken_as_resolved": "26%"}, "mean bond length": {"bar": "missed, with an error in a change of 2.7% among films, against a bar of 2% and 22% for predicting no change", "least_change_taken_as_resolved": "4%"}, "mean coordination number": {"bar": "missed, with an error in a change of 13% (15% among films), against a bar of 10% and 69% for predicting no change", "least_change_taken_as_resolved": "17%"}}}, "atoms_in_the_cell": {"O": 61, "Si": 2, "Y": 38}, "density_g_per_cm3": 5.019, "youngs_modulus_gpa": 120.761, "mean_coordination": 6.025, "mean_bond_length_angstrom": 2.268, "formation_energy_ev_per_atom": -3.791, "static_dielectric_constant": 17.486, "refractive_index": 1.967, "tauc_gap_ev": 5.22, "bulk_modulus_gpa": 101.769, "shear_modulus_gpa": 46.367, "electronic_dielectric_constant": 3.763, "hse06_gap_between_levels_at_gamma_ev": 5.141, "failures": [], "structure_from_the_learned_potential": {"cubic_cell_side_angstrom": 11.336, "positions_angstrom": {"O": [[7.842, 4.307, 1.539], [8.897, 2.307, 0.074], [1.713, 0.725, 8.662], [2.371, 5.73, 4.105], [4.869, 6.831, 1.165], [5.962, 8.342, 7.426], [11.201, 5.051, 7.65], [0.48, 10.946, 0.786], [3.326, 2.533, 2.404], [5.468, 7.889, 4.608], [0.531, 2.843, 1.805], [5.763, 10.076, 2.354], [2.973, 2.849, 5.265], [7.68, 10.509, 8.338], [1.02, 0.84, 5.916], [11.231, 9.726, 7.148], [1.281, 4.305, 9.973], [0.291, 9.082, 3.903], [5.933, 11.205, 10.666], [3.222, 9.524, 9.311], [1.742, 3.385, 7.721], [2.997, 8.349, 3.323], [5.563, 4.723, 2.799], [8.002, 5.042, 7.902], [6.24, 2.408, 5.719], [3.158, 9.877, 0.731], [5.252, 5.2, 5.386], [0.2, 3.502, 4.53], [10.907, 7.708, 1.243], [1.74, 5.449, 1.177], [8.357, 6.966, 4.814], [3.105, 8.92, 6.163], [10.863, 0.802, 3.48], [2.91, 11.234, 3.334], [8.865, 9.721, 4.329], [2.394, 6.433, 6.979], [4.417, 3.16, 8.094], [10.158, 5.296, 10.488], [9.734, 5.637, 2.652], [5.771, 1.309, 3.135], [8.457, 1.953, 2.577], [6.347, 2.427, 0.569], [4.16, 4.033, 10.731], [8.648, 7.671, 7.391], [7.272, 2.169, 8.887], [9.319, 0.953, 6.153], [3.317, 1.378, 11.117], [11.197, 6.406, 4.941], [5.769, 8.312, 10.291], [5.203, 5.844, 8.25], [0.165, 8.473, 9.753], [2.511, 6.877, 9.758], [8.599, 8.243, 10.513], [8.505, 4.227, 5.168], [10.087, 11.081, 9.703], [8.556, 10.676, 1.013], [6.368, 10.643, 5.265], [4.902, 0.543, 7.896], [10.638, 2.765, 8.828], [7.858, 7.547, 2.048], [7.307, 5.44, 10.567]], "Si": [[0.456, 3.887, 8.626], [7.8, 2.721, 1.254]], "Y": [[8.74, 3.884, 9.568], [4.283, 6.496, 3.239], [3.314, 4.913, 8.889], [9.611, 2.486, 4.611], [9.796, 7.813, 3.389], [0.651, 6.388, 10.858], [10.747, 10.665, 5.13], [7.594, 5.389, 3.585], [2.095, 11.058, 10.49], [5.12, 1.994, 9.838], [1.792, 8.427, 8.157], [7.372, 11.215, 3.27], [9.486, 5.849, 6.389], [7.013, 0.793, 6.853], [4.453, 0.562, 1.616], [1.688, 9.779, 2.33], [1.634, 1.792, 3.835], [7.359, 8.661, 5.713], [8.01, 0.447, 10.219], [4.862, 3.053, 4.073], [5.727, 4.865, 0.615], [6.87, 8.998, 0.761], [10.464, 1.263, 1.41], [11.113, 0.776, 7.869], [10.282, 9.442, 0.107], [4.401, 9.818, 4.424], [1.644, 7.698, 4.947], [2.36, 3.361, 0.607], [4.534, 7.017, 6.493], [9.61, 9.172, 8.527], [0.432, 5.026, 2.875], [7.052, 6.948, 8.938], [3.021, 1.591, 7.122], [6.182, 4.108, 7.033], [5.388, 9.963, 8.802], [1.542, 4.625, 5.878], [8.918, 6.231, 0.623], [3.79, 8.037, 11.07]]}}, "structure_relaxed_by_dft": {"cubic_cell_side_angstrom": 11.342, "positions_angstrom": {"O": [[7.834, 4.315, 1.54], [8.892, 2.312, 0.073], [1.719, 0.711, 8.662], [2.383, 5.737, 4.11], [4.895, 6.852, 1.159], [5.966, 8.339, 7.428], [11.205, 5.063, 7.659], [0.48, 10.955, 0.789], [3.327, 2.542, 2.41], [5.48, 7.884, 4.604], [0.53, 2.852, 1.805], [5.77, 10.086, 2.361], [2.973, 2.85, 5.271], [7.679, 10.509, 8.346], [1.001, 0.851, 5.914], [11.243, 9.726, 7.142], [1.282, 4.304, 9.979], [0.296, 9.094, 3.898], [5.936, 11.206, 10.676], [3.234, 9.522, 9.325], [1.724, 3.37, 7.717], [3.003, 8.36, 3.322], [5.555, 4.733, 2.794], [8.01, 5.048, 7.905], [6.223, 2.398, 5.734], [3.166, 9.889, 0.734], [5.269, 5.192, 5.397], [0.202, 3.509, 4.534], [10.917, 7.699, 1.239], [1.757, 5.456, 1.176], [8.363, 6.967, 4.822], [3.117, 8.919, 6.161], [10.861, 0.809, 3.48], [2.92, 11.251, 3.343], [8.872, 9.727, 4.325], [2.4, 6.433, 6.99], [4.402, 3.162, 8.095], [10.163, 5.294, 10.504], [9.735, 5.629, 2.659], [5.774, 1.31, 3.152], [8.456, 1.957, 2.582], [6.339, 2.415, 0.579], [4.165, 4.029, 10.733], [8.658, 7.678, 7.395], [7.265, 2.177, 8.892], [9.314, 0.947, 6.155], [3.317, 1.375, 11.125], [11.21, 6.414, 4.937], [5.769, 8.309, 10.295], [5.207, 5.842, 8.253], [0.176, 8.494, 9.771], [2.511, 6.882, 9.763], [8.603, 8.255, 10.513], [8.51, 4.223, 5.172], [10.09, 11.089, 9.706], [8.562, 10.693, 1.002], [6.372, 10.648, 5.27], [4.905, 0.547, 7.917], [10.633, 2.765, 8.829], [7.879, 7.571, 2.046], [7.315, 5.437, 10.57]], "Si": [[0.45, 3.888, 8.631], [7.796, 2.723, 1.258]], "Y": [[8.743, 3.888, 9.572], [4.288, 6.514, 3.226], [3.313, 4.916, 8.893], [9.621, 2.488, 4.618], [9.808, 7.811, 3.395], [0.651, 6.39, 10.866], [10.75, 10.674, 5.13], [7.593, 5.391, 3.598], [2.096, 11.06, 10.497], [5.114, 1.993, 9.841], [1.805, 8.432, 8.164], [7.387, 11.223, 3.272], [9.489, 5.851, 6.393], [7.015, 0.785, 6.859], [4.471, 0.572, 1.615], [1.698, 9.8, 2.336], [1.635, 1.795, 3.839], [7.364, 8.666, 5.717], [8.013, 0.449, 10.227], [4.859, 3.066, 4.081], [5.724, 4.869, 0.615], [6.867, 9.005, 0.757], [10.471, 1.266, 1.408], [11.123, 0.777, 7.866], [10.287, 9.447, 0.113], [4.417, 9.827, 4.408], [1.648, 7.711, 4.95], [2.367, 3.36, 0.61], [4.543, 7.013, 6.489], [9.622, 9.178, 8.533], [0.435, 5.031, 2.875], [7.061, 6.954, 8.94], [3.026, 1.589, 7.122], [6.187, 4.099, 7.052], [5.396, 9.966, 8.811], [1.549, 4.631, 5.88], [8.914, 6.235, 0.628], [3.785, 8.043, 11.079]]}}, "run_times": ["melt and quench on the learned potential PET-MAD-S 1.6 (with VASP's single points, to correct its pressure), 6 runs (99 to 101 atoms): 7,569 to 15,747 s each on 4 vCPUs (AMD EPYC).", "r²SCAN+rVV10 relaxation in VASP, 6 runs (99 to 101 atoms): 358 to 2,128 s each on 16 vCPUs (AMD EPYC, Intel Xeon).", "r²SCAN response to a field in VASP, 4 runs (99 to 101 atoms): 1,341 to 5,325 s each on 16 vCPUs (AMD EPYC, Intel Xeon).", "r²SCAN+rVV10 force constants in VASP, 4 runs (99 to 101 atoms): 892 to 1,316 s each on 16 vCPUs (AMD EPYC).", "r²SCAN+rVV10 elastic constants in VASP, 6 runs (99 to 101 atoms): 1,016 to 1,541 s each on 16 vCPUs (AMD EPYC, Intel Xeon).", "HSE06 levels in VASP, 4 runs (99 to 101 atoms): 350 to 491 s each on 16 vCPUs (AMD EPYC, Intel Xeon).", "r²SCAN optical spectrum in VASP, 4 runs (99 to 101 atoms): 808 to 1,700 s each on 16 vCPUs (AMD EPYC)."]}